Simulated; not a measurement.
{"formula": "Cr2O3", "space_group": "R-3c", "property": "the electronic and static permittivities, Born charges and optical vibrations at Γ", "method": {"name": "the dielectric response, starting from the crystal as relaxed in RPBE", "program": "our DFT code", "run_in": "RPBE", "as_run": ["Our DFT code calculated the response to a field and the vibrations at Γ by perturbation theory in RPBE, for the relaxed crystal, in its magnetic order."], "by_quantity": ["birefringence: RPBE, of the electrons alone, at long wavelengths; in size", "refractive index: RPBE, of the electrons alone, at long wavelengths"], "in_general": "Perturbation theory gives the electronic permittivity and, except in most magnets, the Born charges. Where it can't take the ground state's functional, another stands in. Harmonic vibrations give the ions' part. Against measurements, r²SCAN's electronic permittivity was typically 5% off (HSE06's 2%), at worst 31% high or 66% low, and the top frequency 3%. Across 120 crystals, r²SCAN's static permittivity was typically 4% off below 20, and 21% above. Our DFT code gives the electrons' response and force constants. A repeat uses VASP. Our own scripts take slopes where runs give only forces or Berry phases, impose symmetry and sum rules, find the modes, and apply Gonze and Lee's formulas."}, "notes": ["Our DFT code calculated the response to a field and the vibrations at Γ by perturbation theory in RPBE, for the relaxed crystal, in its magnetic order."], "structure": {"cell": {"a": 4.999, "c": 13.893}, "sites": [["Cr", "12c", 0, 0, 0.1541], ["O", "18e", 0.3093, 0, 0.25]], "relaxed_in": "RPBE", "starting_structure": "a measured one from the Crystallography Open Database"}, "values": {"electronic_permittivity": 9.22, "static_permittivity": 15.1, "refractive_index": 3.037, "birefringence": 0.118, "lowest_optical_vibration_at_Γ_in_cm⁻¹": 234, "highest_vibration_at_Γ_without_the_longitudinal_shift_in_cm⁻¹": 593, "highest_vibration_at_Γ_with_the_longitudinal_shift_in_cm⁻¹": 625}, "notes_on_the_results": {"notes": ["Electronic permittivity ε∞, with the ions held: 8.98 in the plane of a and b and 9.70 along c, with a mean of 9.22. Well below the gap and above the vibrations, the mean gives a refractive index of 3.037, and the birefringence is 0.118, with the higher index for a field along c.", "Born charges in e, as means over directions: Cr +3.08, O −2.05 (principal values −2.88, −2.39 and −0.89).", "Static permittivity, with the ions free and the cell held: 14.0 in the plane of a and b and 17.1 along c, with a mean of 15.1. Of the 5.85 that the ions add to the mean, 2.66 comes from the vibration at 472 cm⁻¹ (kinetic energy 78% O and 22% Cr), 1.74 from that at 465 cm⁻¹ (87% O and 13% Cr) and 0.74 from that at 375 cm⁻¹ (82% O and 18% Cr). The polar vibrations' mean frequency, weighted by what each adds and taken over inverse squares, is 459 cm⁻¹.", "Optical vibrations at Γ, without the longitudinal shift, run from 234 to 593 cm⁻¹, and number 27. The lowest one's kinetic energy is 98% Cr, and the highest one's 100% O. With the field that a long polar wave brings, the highest frequency in any direction is 625 cm⁻¹, and that vibration's kinetic energy is 74% O and 26% Cr."]}, "run_times": {"this_calculation": ["Our DFT code, RPBE DFPT Γ-point phonons, permittivity and Born charges with their ground state (10 atoms, 196 k-points, 256-point k-mesh for the field's response in a reduced basis, spin-polarised): 3.0 min on 16 vCPUs (Intel Xeon)."]}}